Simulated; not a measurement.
{"material": "amorphous SiO₂/largely crystalline HfO₂ with an oxide layer of 75% Ca and 25% Ti", "family": "dipole layers between amorphous silica and largely crystalline hafnia", "design": {"dopant": "Ti", "codopant": "Ca", "share": 75}, "added_cations_1e14_per_cm2": {"Ca": 5.44, "Ti": 1.81}, "method": "Learned potentials made this structure. NEP89 quenched the two films, and PET-MAD relaxed them, and then, with every mass set to 25 u, melted the middle of the stack at 5000 K, held it at 3200 K for 4.5 ps, cooled it to 1400 K in 9 ps and then to 100 K, and relaxed it. r²SCAN at 500 eV (PAW, Γ point, dipole correction) then relaxed it for up to 12 steps, towards 0.12 eV/Å. Atoms tagged 0 stayed where the potentials put them, and those tagged 2 moved as one body. The undoped stacks' and crystalline oxides' values were calculated beforehand in the DFT code, with the same PAW files. A threshold shift is the vacuum step of a blank, which is the same stack with a layer of HfO₂, less this stack's.", "check_against_measurements": "This method missed its check: for six elements, differences between mean shifts were 0.32 V off, where 0.25 was allowed and predicting no change gives 0.44. That supports a large change's direction, and not its size. The other quantities are unchecked. No measured shift was compared for Ca. Measured with Ti alone, in other stacks: about +0.25 V for 1 nm of its oxide (Maeng et al., Applied Physics Letters 96, 082905, 2010).", "limits": "There is no silicon channel, gate metal or fixed charge, and the layer was put at the interface by hand. The potentials have no explicit long-range electrostatics. PET-MAD's energies favour large dipoles more than r²SCAN's do, so it probably exaggerates differences between layers. The slab's free faces can set its gap. The melt's height is fixed by an assumed volume for each oxide, which the added thickness mostly repeats.", "note": "This is one small glass. Its step scatters from glass to glass by 0.6 to 1.2 V, depending on the layer, so only the mean of many is a prediction. A state's shares are as the DFT code divides it among the atoms, and another division would give other shares.", "zero_of_the_shifts": "The blank only adds HfO₂ to HfO₂, which should shift nothing, yet its vacuum step lies 0.26 ± 0.05 V from that of the stack with no layer, for an unknown cause. So the zero of these shifts is unsure by about that much, and those from the blank were mostly more negative than the measured ones.", "threshold_shift_of_all_cells_V": {"mean": -0.563, "standard_error": 0.072, "cells": 128, "mean_from_the_stack_with_no_layer": -0.298}, "r2SCAN": {"vacuum_step_hafnia_less_silica_eV": -0.113, "slab_gap_eV": 3.652, "highest_filled_state_shares": {"O": 0.95, "Si": 0.01, "Hf": 0.03, "Ca": 0.01, "Ti": 0.01}, "lowest_empty_state_shares": {"O": 0.63, "Si": 0.32, "Hf": 0.01, "Ca": 0.03, "Ti": 0.01}, "threshold_shift_V": -1.058, "largest_force_left_eV_per_angstrom": 0.08, "dopants": {"Ca": {"effective_coordination_number": 4.88, "oxygen_bond_angstrom": 2.346, "share_of_its_oxygens_on_Si": 0.48, "share_of_its_oxygens_on_Hf": 0.74}, "Ti": {"effective_coordination_number": 4.24, "oxygen_bond_angstrom": 1.866, "share_of_its_oxygens_on_Si": 0.0, "share_of_its_oxygens_on_Hf": 0.89}}, "Si_O_Si_bridges": 41, "oxygens_on_one_Si": 13, "O_O_bonds": 0}, "structure_from_the_learned_potentials": {"cell_angstrom": [10.5, 10.5, 29.0], "elements": "O O O O O Si Si O O O O O O O Si O O Si O O O Si Si Si Si O O Si O O O Si O Si O O O O O O O Si O O O Si O Si O O Si Si O O Si O Si O O Si Si O O O Si O Si O O Si O Si Hf Hf Hf Hf Hf O O O O Hf O O Hf O Hf Hf Hf O O O O Hf O Hf O O O O O O O O O O O O O O O Hf Hf O Hf O Hf O O O Hf O Hf O O O O Hf O Hf O Hf Hf Hf O O O O O O O O O Hf Ca Ca O Ca O O O O Ca O O Ca Ti O O Ca Ti O", "tags": "111011110011111000011110100010110000011011011000010000010010110001100001212121212122212122111222111222212211211212212212111122111111212212212211111111111111111111", "positions_angstrom": [[1.92, 1.918, 11.764], [2.723, 10.132, 10.558], [2.154, 4.512, 10.218], [6.349, 4.383, 5.974], [6.03, 5.21, 11.703], [9.702, 6.332, 16.73], [2.305, 7.789, 12.418], [9.619, 6.358, 15.083], [3.03, 7.819, 6.327], [0.044, 4.913, 8.705], [0.48, 0.843, 10.237], [10.079, 3.062, 12.024], [7.393, 10.046, 12.008], [2.144, 7.713, 10.772], [2.228, 1.119, 10.364], [4.617, 9.996, 6.495], [5.6, 1.878, 5.981], [1.66, 4.864, 8.761], [2.139, 3.711, 7.729], [3.366, 8.859, 12.943], [7.546, 7.455, 11.674], [8.674, 3.552, 11.361], [2.49, 8.808, 9.665], [7.954, 4.515, 6.239], [7.172, 6.048, 10.938], [3.749, 8.804, 8.676], [10.024, 2.492, 7.66], [2.183, 3.877, 6.108], [8.541, 5.162, 11.148], [4.959, 3.397, 8.054], [2.33, 4.704, 14.789], [10.026, 0.765, 14.685], [3.728, 3.622, 5.678], [8.817, 10.15, 6.375], [9.662, 0.844, 5.643], [1.021, 2.878, 5.513], [1.15, 9.013, 8.673], [0.504, 10.129, 15.23], [6.61, 6.354, 9.462], [2.187, 6.271, 8.166], [1.052, 8.158, 13.451], [5.822, 3.588, 11.955], [5.723, 0.973, 8.453], [9.377, 9.003, 10.396], [3.284, 1.804, 9.384], [6.803, 7.678, 8.526], [1.872, 5.429, 5.699], [10.202, 9.527, 9.157], [5.679, 7.827, 7.356], [4.73, 3.54, 13.115], [5.149, 3.364, 6.426], [10.038, 2.383, 6.032], [9.385, 9.998, 7.876], [8.171, 4.303, 7.854], [5.798, 0.552, 6.871], [5.377, 2.776, 10.59], [9.48, 3.697, 8.602], [8.848, 3.365, 5.492], [3.102, 0.936, 14.397], [4.233, 8.568, 7.161], [7.769, 8.958, 10.968], [8.845, 2.936, 9.882], [7.244, 10.468, 6.491], [8.555, 5.945, 5.722], [9.135, 7.288, 6.441], [6.815, 8.119, 15.782], [4.866, 2.22, 9.153], [8.223, 7.359, 7.8], [0.26, 7.228, 6.619], [1.817, 6.752, 6.654], [8.934, 8.699, 5.64], [0.288, 1.605, 11.837], [1.036, 1.315, 23.071], [7.87, 4.941, 19.211], [3.63, 3.066, 21.986], [10.32, 8.081, 19.376], [8.878, 6.566, 21.963], [6.273, 3.515, 18.724], [2.514, 4.814, 21.691], [3.906, 3.018, 16.204], [7.759, 4.816, 21.679], [4.651, 4.83, 18.888], [5.001, 3.07, 23.46], [7.443, 10.06, 23.496], [6.295, 1.314, 23.083], [2.569, 7.627, 15.748], [3.631, 6.567, 21.984], [2.404, 9.606, 14.676], [8.876, 10.065, 21.962], [2.187, 3.063, 23.508], [8.462, 0.401, 15.013], [3.761, 6.592, 19.73], [4.254, 1.093, 18.216], [6.296, 4.815, 23.08], [10.245, 3.065, 23.438], [1.04, 4.813, 23.073], [6.59, 4.279, 15.176], [8.376, 1.352, 18.002], [1.588, 8.641, 18.497], [5.04, 1.322, 21.501], [5.041, 8.316, 21.5], [7.444, 6.566, 23.494], [2.186, 6.566, 23.5], [3.801, 9.676, 19.896], [7.76, 8.315, 21.676], [10.288, 1.319, 21.482], [1.071, 6.385, 19.405], [8.758, 3.18, 19.923], [10.288, 8.319, 21.483], [10.266, 2.266, 15.27], [2.652, 4.85, 18.066], [6.297, 8.313, 23.078], [1.326, 6.432, 14.698], [7.444, 3.067, 23.496], [1.039, 8.316, 23.071], [4.605, 5.766, 16.958], [3.629, 10.069, 21.983], [5.0, 10.069, 23.455], [6.493, 9.801, 18.856], [2.185, 10.066, 23.504], [4.191, 1.063, 16.09], [8.93, 6.559, 19.891], [6.209, 1.315, 18.513], [10.27, 0.675, 12.991], [10.246, 6.567, 23.438], [5.0, 6.567, 23.46], [3.42, 3.468, 19.914], [5.292, 8.268, 19.41], [4.287, 8.209, 17.688], [2.546, 6.92, 17.849], [8.741, 5.166, 17.389], [1.557, 4.449, 19.684], [8.877, 3.066, 21.963], [9.922, 1.508, 19.293], [2.512, 1.318, 21.688], [10.288, 4.814, 21.485], [2.659, 10.371, 16.688], [2.515, 8.319, 21.69], [5.038, 4.82, 21.5], [1.281, 0.774, 18.984], [10.244, 10.071, 23.437], [7.759, 1.315, 21.685], [9.41, 9.939, 19.703], [4.645, 4.599, 15.187], [1.544, 3.351, 16.443], [8.045, 2.658, 15.993], [2.414, 6.246, 12.866], [2.6, 4.134, 12.326], [4.647, 9.502, 15.229], [9.449, 7.758, 17.498], [6.936, 8.923, 9.546], [0.494, 3.19, 18.641], [6.62, 10.0, 14.072], [7.38, 3.058, 12.208], [6.225, 1.159, 16.515], [7.347, 6.254, 14.438], [5.018, 7.795, 15.878], [5.05, 6.555, 14.52], [0.814, 6.01, 16.78], [8.168, 9.655, 17.072], [2.666, 10.313, 18.52], [6.271, 6.235, 19.214]]}, "structure_after_r2SCAN": {"cell_angstrom": [10.5, 10.5, 29.0], "elements": "O O O O O Si Si O O O O O O O Si O O Si O O O Si Si Si Si O O Si O O O Si O Si O O O O O O O Si O O O Si O Si O O Si Si O O Si O Si O O Si Si O O O Si O Si O O Si O Si Hf Hf Hf Hf Hf O O O O Hf O O Hf O Hf Hf Hf O O O O Hf O Hf O O O O O O O O O O O O O O O Hf Hf O Hf O Hf O O O Hf O Hf O O O O Hf O Hf O Hf Hf Hf O O O O O O O O O Hf Ca Ca O Ca O O O O Ca O O Ca Ti O O Ca Ti O", "tags": "111011110011111000011110100010110000011011011000010000010010110001100001212121212122212122111222111222212211211212212212111122111111212212212211111111111111111111", "positions_angstrom": [[1.877, 1.814, 11.62], [2.686, 10.027, 10.585], [2.16, 4.449, 10.191], [6.349, 4.383, 5.974], [6.033, 5.047, 11.574], [10.081, 5.782, 16.586], [2.485, 7.511, 12.3], [9.955, 5.878, 14.947], [3.03, 7.819, 6.327], [0.044, 4.913, 8.705], [0.427, 0.684, 10.124], [10.044, 2.859, 12.028], [7.505, 10.008, 11.972], [2.194, 7.547, 10.676], [2.198, 0.987, 10.255], [4.617, 9.996, 6.495], [5.6, 1.878, 5.981], [1.66, 4.864, 8.761], [2.139, 3.711, 7.729], [3.58, 8.566, 12.769], [7.547, 7.382, 11.638], [8.695, 3.452, 11.344], [2.479, 8.725, 9.647], [7.954, 4.515, 6.239], [7.177, 5.971, 10.914], [3.749, 8.804, 8.676], [10.024, 2.492, 7.66], [2.183, 3.877, 6.108], [8.551, 5.074, 11.203], [4.959, 3.397, 8.054], [2.659, 4.323, 14.601], [10.305, 0.435, 14.585], [3.728, 3.622, 5.678], [8.817, 10.15, 6.375], [9.662, 0.844, 5.643], [1.021, 2.878, 5.513], [1.15, 9.013, 8.673], [0.838, 9.843, 15.101], [6.634, 6.326, 9.436], [2.187, 6.271, 8.166], [1.284, 7.814, 13.399], [5.874, 3.437, 11.868], [5.723, 0.973, 8.453], [9.375, 8.885, 10.336], [3.229, 1.674, 9.248], [6.803, 7.678, 8.526], [1.872, 5.429, 5.699], [10.202, 9.527, 9.157], [5.679, 7.827, 7.356], [4.863, 3.305, 13.073], [5.149, 3.364, 6.426], [10.038, 2.383, 6.032], [9.385, 9.998, 7.876], [8.171, 4.303, 7.854], [5.798, 0.552, 6.871], [5.268, 2.663, 10.56], [9.48, 3.697, 8.602], [8.848, 3.365, 5.492], [3.4, 0.596, 14.314], [4.233, 8.568, 7.161], [7.794, 8.889, 10.945], [8.871, 2.896, 9.851], [7.244, 10.468, 6.491], [8.555, 5.945, 5.722], [9.135, 7.288, 6.441], [7.138, 7.74, 15.644], [4.804, 2.174, 9.103], [8.223, 7.359, 7.8], [0.26, 7.228, 6.619], [1.817, 6.752, 6.654], [8.934, 8.699, 5.64], [0.274, 1.429, 11.77], [1.518, 0.73, 22.88], [8.289, 4.376, 19.074], [4.112, 2.481, 21.795], [10.768, 7.515, 19.202], [9.36, 5.98, 21.771], [6.709, 2.954, 18.514], [2.996, 4.229, 21.499], [4.274, 2.618, 16.124], [8.241, 4.231, 21.487], [5.06, 4.262, 18.68], [5.483, 2.485, 23.268], [7.925, 9.475, 23.305], [6.777, 0.729, 22.891], [2.921, 7.199, 15.602], [4.113, 5.982, 21.792], [2.714, 9.264, 14.562], [9.358, 9.48, 21.77], [2.669, 2.478, 23.316], [8.794, -0.001, 14.965], [4.21, 6.034, 19.539], [4.662, 0.566, 18.088], [6.777, 4.23, 22.888], [10.727, 2.48, 23.246], [1.522, 4.228, 22.882], [6.892, 3.861, 15.038], [8.759, 0.8, 17.862], [2.007, 8.093, 18.314], [5.522, 0.737, 21.309], [5.523, 7.731, 21.308], [7.926, 5.981, 23.302], [2.668, 5.981, 23.308], [4.26, 9.106, 19.726], [8.242, 7.73, 21.484], [10.769, 0.734, 21.29], [1.518, 5.828, 19.244], [9.211, 2.611, 19.736], [10.77, 7.734, 21.292], [10.53, 1.946, 15.128], [3.04, 4.298, 17.896], [6.779, 7.728, 22.886], [1.652, 6.054, 14.567], [7.925, 2.482, 23.304], [1.521, 7.732, 22.879], [4.908, 5.349, 16.826], [4.11, 9.484, 21.791], [5.481, 9.484, 23.263], [6.915, 9.24, 18.67], [2.667, 9.481, 23.312], [4.54, 0.66, 16.001], [9.385, 5.967, 19.703], [6.626, 0.759, 18.372], [10.424, 0.385, 12.878], [10.728, 5.982, 23.246], [5.482, 5.982, 23.268], [3.874, 2.91, 19.717], [5.732, 7.7, 19.222], [4.663, 7.758, 17.53], [2.975, 6.369, 17.686], [9.136, 4.594, 17.213], [1.984, 3.879, 19.522], [9.359, 2.481, 21.772], [10.351, 0.94, 19.118], [2.994, 0.733, 21.496], [10.77, 4.229, 21.294], [3.016, 9.924, 16.551], [2.997, 7.734, 21.498], [5.52, 4.235, 21.309], [1.721, 0.198, 18.873], [10.726, 9.486, 23.245], [8.241, 0.73, 21.493], [9.848, 9.366, 19.506], [4.947, 4.199, 15.065], [1.883, 2.92, 16.257], [8.345, 2.287, 15.965], [2.68, 5.97, 12.702], [2.795, 3.882, 12.223], [4.956, 9.113, 15.068], [9.831, 7.205, 17.348], [6.912, 8.912, 9.549], [0.94, 2.616, 18.46], [6.943, 9.687, 14.075], [7.395, 2.878, 12.093], [6.575, 0.694, 16.355], [7.684, 5.855, 14.408], [5.329, 7.421, 15.712], [5.395, 6.146, 14.392], [1.195, 5.492, 16.617], [8.6, 9.134, 16.947], [3.098, 9.751, 18.376], [6.697, 5.661, 19.013]]}, "run_times": ["melt and quench of 2 cells with the learned potential PET-MAD, 64 runs (162 atoms): 3,599 to 6,695 s each on 4 vCPUs (AMD EPYC, Intel Xeon).", "r²SCAN relaxation, 128 runs (162 atoms): 122 to 796 s each on 16 vCPUs (AMD EPYC, Intel Xeon).", "HSE06 single point, 4 runs (162 atoms): 448 to 781 s each on 16 vCPUs (AMD EPYC, Intel Xeon)."]}